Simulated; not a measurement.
{"formula": "Mg6GaSn", "space_group": "Amm2", "property": "Bader charges", "method": {"name": "r²SCAN, with Bader's analysis of the density", "program": "our DFT code", "known_error": "In our tests on over 100 crystals, our DFT code's and VASP's mean charges of an element differed by 0.01 e in the median, and by about 0.3 e at most, in perchlorates, where our DFT code's match a calculation with all the electrons."}, "notes": ["A Bader charge is not an oxidation state: in a salt it's usually smaller, and in an alloy it also counts how the atoms share the space.", "Our own script averages the atoms' charges, and gives any maximum of the density on a bond between two like atoms of a non-metal or metalloid to those atoms.", "Electrons between the atoms, as in an electride, count as an atom's unless the density has a maximum there.", "The values leave out spin–orbit coupling."], "caution": "Some of these results are doubtful; see the notes after them.", "structure": {"cell": {"a": 5.043, "b": 6.408, "c": 10.704}, "sites": [["Mg", "2a", 0, 0, 0], ["Mg", "2a", 0, 0, 0.4985], ["Mg", "4d", 0, 0.2416, 0.2467], ["Mg", "4e", 0.5, 0.2503, 0.9178], ["Ga", "2b", 0.5, 0, 0.1658], ["Sn", "2b", 0.5, 0, 0.6685]], "relaxed_in": "r²SCAN", "starting_structure": "a calculated one from the Alexandria database"}, "values": {"mean_charges_e": {"Mg": null, "Ga": -2.22, "Sn": -2.59}, "mean_basin_volumes_Å3": {"Mg": 10.3, "Ga": 40.5, "Sn": 48.1}, "electrons_outside_the_atoms_per_formula_unit": null}, "ground_state": {"method": "r²SCAN", "program": "our DFT code", "energy_above_hull_meV_per_atom": 111, "magnetic_order": "none"}, "notes_on_the_results": {"notes": ["The density has maxima away from the nuclei, whose 2.32 electrons per formula unit belong to no atom.", "Some are so faint that a small change of the density could remove them. Mg has +1.19 e with them and about +0.80 without, so its charge is not settled.", "The basins leave out 13% of the cell, where the density is under 0.001 electrons per bohr³ or belongs to no atom.", "The remaining notes are on the crystal's structure and ground state.", "Another structure of this formula, one from Alexandria in space group P4/mmm, lies 63 meV per atom below the crystal."]}, "run_times": {"this_property": ["Our DFT code, r²SCAN single point with Bader charges (8 atoms, 480 k-points): 61 s on 4 vCPUs (Intel Xeon)."]}}